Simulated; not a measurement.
{"formula": "Ta3Pd7Au2", "space_group": "I4/mmm", "property": "electric field gradients and quadrupole couplings", "method": {"name": "r²SCAN", "program": "our DFT code", "known_error": "These runs use's own PAW data, which differ from the ground state's."}, "notes": ["The gradients are for atoms at rest. Vzz is the tensor's principal value of largest size. A coupling is the size of eQVzz/h, for the isotope's tabulated quadrupole moment Q (Stone, IAEA, INDC(NDS)-0833, 2021). A site's number counts its element's sites in the structure's order.", "Spin–orbit coupling is left out, which can move the gradients at and beside Ta and Au. In our tests it moved some heavy elements' by next to nothing, and Bi's in Bi₂Se₃ by over half."], "structure": {"cell": {"a": 3.938, "c": 24.121}, "sites": [["Ta", "2a", 0, 0, 0], ["Ta", "4e", 0, 0, 0.3344], ["Pd", "2b", 0, 0, 0.5], ["Pd", "4d", 0, 0.5, 0.25], ["Pd", "8g", 0, 0.5, 0.082], ["Au", "4e", 0, 0, 0.1662]], "relaxed_in": "r²SCAN", "starting_structure": "a calculated one, made by putting other elements into a structure from the Materials Project or the Crystallography Open Database and relaxing it with the learned potential PET-OMat"}, "values": {"sites": {"Ta1": {"Vzz_1e21_V_per_m2": -2.06, "asymmetry": 0.0, "isotope": "181Ta", "quadrupole_coupling_size_MHz": 158, "highest_NQR_line_MHz": 33.8}, "Ta2": {"Vzz_1e21_V_per_m2": 3.62, "asymmetry": 0.0, "isotope": "181Ta", "quadrupole_coupling_size_MHz": 278, "highest_NQR_line_MHz": 59.5}, "Pd1": {"Vzz_1e21_V_per_m2": -10.0, "asymmetry": 0.0, "isotope": "105Pd", "quadrupole_coupling_size_MHz": 160, "highest_NQR_line_MHz": 47.9}, "Pd2": {"Vzz_1e21_V_per_m2": -1.15, "asymmetry": 0.0, "isotope": "105Pd", "quadrupole_coupling_size_MHz": 18.4, "highest_NQR_line_MHz": 5.51}, "Pd3": {"Vzz_1e21_V_per_m2": 2.08, "asymmetry": 0.14, "isotope": "105Pd", "quadrupole_coupling_size_MHz": 33.1, "highest_NQR_line_MHz": 9.9}, "Au": {"Vzz_1e21_V_per_m2": -5.2, "asymmetry": 0.0, "Vzz_axis": "along c", "isotope": "197Au", "quadrupole_coupling_size_MHz": 68.7, "highest_NQR_line_MHz": 34.4}}}, "ground_state": {"method": "r²SCAN", "program": "our DFT code", "energy_above_hull_meV_per_atom": 22, "magnetic_order": "none"}, "notes_on_the_results": {"notes": ["By Löwdin's projections in our DFT code, Au's d orbitals hold 9.53 electrons, and dxy + dx²−y² − (dxz + dyz)/2 − dz² is −0.09, with z along the axis of Vzz. These counts move charge from anions to cations, so they compare only between sites with like neighbours, and to about 0.03 electron. A positive imbalance makes Vzz more positive, but uneven p orbitals, which aren't counted, often outweigh it.", "The gradient at Pd1, Pd2 and Pd3 is what is left of large parts that cancel. In our repeats of gradients over 0.3 × 10²¹ V/m² that passed our other checks, our DFT code's and VASP's sizes differed by over a quarter at 3 of 36 sites of Pd.", "The gradient at Au is less sure than the known error says. Those of linear gold(I) were 11 to 38% too small, and those of square-planar gold(III) up to 1.9 mm/s off, most of all where the measured one is near zero.", "At Ta1, Ta2, Pd1, Pd2 and Pd3, a coarser mesh of k-points may change the gradient by up to a quarter, or by 0.04 × 10²¹ V/m² where it is small."]}, "run_times": {"this_property": ["Our DFT code, r²SCAN single point with electric field gradients (12 atoms, 1,024 k-points): 60 s on 4 vCPUs (Intel Xeon).", "Our DFT code, r²SCAN single point with electric field gradients on a coarser k-mesh as a check (12 atoms, 484 k-points): 2.1 min on 4 vCPUs (Intel Xeon).", "Our DFT code, r²SCAN single point (12 atoms, 484 k-points): 42 s on 4 vCPUs (AMD EPYC).", "Together these used 15 vCPU-minutes."]}}